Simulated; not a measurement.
{"formula": "BaCaInN", "space_group": "Cmcm", "property": "Bader charges", "method": {"name": "r²SCAN+rVV10, with Bader's analysis of the density", "program": "our DFT code", "known_error": "In our tests on over 100 crystals, our DFT code's and VASP's mean charges of an element differed by 0.01 e in the median, and by about 0.3 e at most, in perchlorates, where our DFT code's match a calculation with all the electrons."}, "notes": ["A Bader charge is not an oxidation state: in a salt it's usually smaller, and in an alloy it also counts how the atoms share the space.", "Our own script averages the atoms' charges, and gives any maximum of the density on a bond between two like atoms of a non-metal or metalloid to those atoms.", "Electrons between the atoms, as in an electride, count as an atom's unless the density has a maximum there."], "structure": {"cell": {"a": 3.719, "b": 23.007, "c": 4.947}, "sites": [["Ba", "4c", 0, 0.1232, 0.25], ["Ca", "4c", 0, 0.2734, 0.25], ["In", "4c", 0, 0.4672, 0.25], ["N", "4c", 0, 0.7068, 0.25]], "relaxed_in": "r²SCAN+rVV10", "starting_structure": "a calculated one, made by putting other elements into a structure from the Materials Project or the Crystallography Open Database and relaxing it with the learned potential PET-OMat"}, "values": {"mean_charges_e": {"Ba": 1.19, "Ca": 1.38, "In": -0.62, "N": -1.95}, "mean_basin_volumes_Å3": {"Ba": 29.7, "Ca": 15.0, "In": 39.7, "N": 21.4}}, "ground_state": {"method": "r²SCAN+rVV10", "program": "our DFT code", "energy_above_hull_meV_per_atom": 50, "magnetic_order": "none"}, "repeats": [{"of": "Bader's analysis", "report": ["The program critic2 divided VASP's r²SCAN+rVV10 density of our DFT code's structure among the atoms by Bader's method.", "Bader charges, in e, as each element's mean: Ba +1.19, Ca +1.37, In −0.61 and N −1.94."]}], "run_times": {"this_property": ["Our DFT code, r²SCAN+rVV10 single point with Bader charges (8 atoms, 450 k-points): 11 s on 16 vCPUs (AMD EPYC)."]}}